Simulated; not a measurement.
{"material": "Rh(001) on Sc₂Si₂O₇(110) (thortveitite structure)", "family": "metal films on oxides and halides", "design": {"metal": "Rh(001)", "substrate": "Sc2Si2O7(110)"}, "interface": "Rh(001) on Sc₂Si₂O₇(110) (thortveitite structure)", "metal_structure": "fcc", "model": "A clean film on a clean face, at 0 K. It is strained to a common cell with at least six of its atoms to a layer, and never to a smaller one or a multiple of that, even where the two lattices match, so it usually meets the face at many different sites. The work of adhesion is the work to part them, or twice the metal's surface energy if that is less. The contact angle follows from it by the Young–Dupré equation.", "method": "r²SCAN+rVV10 with PAW at 450 eV, in the DFT code. The learned potential PET-MAD searched for the face's reconstruction and the film's placing, and DFT relaxed the lowest that it found, with the ceramic's lower half held and the film's outer layers rigid. There is no dipole correction. Each material's crystal and surface energy, and an insulator's band edges, were calculated once beforehand, and aren't among this design's timed runs.", "check_against_measurements": {"summary": "The work of adhesion was compared with published wetting, mostly read at second hand (Harding 1970, Ogino 1973, Li 1992, Gladkikh 2015, and others). Nearly all is of liquid drops, whose works were divided by 0.78, the median ratio of the liquids' measured tensions to the calculated surface energies. On 46 pairs, changes were 0.73 J/m² off, against 0.84 for predicting none, but changes of substrate alone were no better than predicting none, and Fe, Co and Ni on silica came out about 1 J/m² too low. So the least change is supported only for a change of metal. A single contact angle, fitted to all pairs, does better, at 0.60. Pairs that reacted in the laboratory were left out, though some are allowed here, such as Ti on MgO. The angle was not scored, and the height and the barrier are unchecked. Three pairs that were found later, on Y₂O₃ and BaTiO₃, were missed by 0.4 to 0.6 J/m², and leave those figures nearly as they are. Only 16 of the listed crystals were compared, so the rest are unchecked, as are films of Sb, Bi and compounds.", "properties": {"work of adhesion": {"bar": "missed, with an error in a change of 0.73 J/m² where at most 0.45 was allowed, and 73% of signs right where 80% were needed", "least_change_taken_as_resolved": "0.8 J/m²"}}, "failed": {"a work of adhesion's change between two substrates": "an error in a change of 0.68 J/m², against a bar of 0.45 and 0.60 for predicting no change"}}, "work_of_adhesion_J_per_m2": 1.28, "work_to_part_J_per_m2": 1.28, "work_to_part_before_sides_relax_J_per_m2": 1.57, "work_to_part_by_PET_MAD_J_per_m2": 0.76, "given_back_as_sides_relax_J_per_m2": {"film": 0.07, "ceramic": 0.22}, "contact_angle_degrees": 126, "metal_surface_energy_J_per_m2": 3.08, "ceramic_surface_energy_mean_of_both_faces_J_per_m2": 1.24, "first_layer_above_highest_ceramic_atom_angstrom": 1.85, "first_layer_to_nearest_ceramic_atom": {"Rh–O": {"least_angstrom": 2.13, "mean_angstrom": 2.44, "film_atoms": 10, "film_atoms_near_the_least": 7, "near_means_within_angstrom": 0.35}, "Rh–Sc": {"least_angstrom": 2.63, "mean_angstrom": 3.11, "film_atoms": 10, "film_atoms_near_the_least": 4, "near_means_within_angstrom": 0.35}, "Rh–Si": {"least_angstrom": 3.11, "mean_angstrom": 3.48, "film_atoms": 10, "film_atoms_near_the_least": 5, "near_means_within_angstrom": 0.35}}, "in_the_top_angstrom_of_a_cell_of_the_bare_face": "2 O, 1 Sc and 1 Si", "area_angstrom2": 74.3, "film_principal_strains": [0.0537, -0.0177], "angle_as_laid_between_film_shortest_in_plane_bond_and_face_shortest_repeat_degrees": 11.0, "k_mesh": [5, 2, 1], "electron_barrier_with_HSE06_edges_eV": 2.36, "ceramic_HSE06_gap_on_its_mesh_eV": 6.42, "barrier_range_over_the_middle_atoms_eV": 0.36, "barrier_definition": "The bulk's HSE06 conduction edge, lined up on the electrostatic potential at the slab's middle atoms, less the slab's r²SCAN+rVV10 Fermi level. The range is the span of those atoms' line-ups. That span is between single sites of a thin, relaxed slab, and isn't the mean's error. In 173 test designs the innermost atoms alone moved the mean by at most about 0.25 eV.", "bulk_HSE06_and_r2SCAN_edges_seconds_on_16_CPUs": 15, "crystals": ["Sc₂Si₂O₇ is indexed in C2/m, with a = 6.503 Å, b = 8.477 Å, c = 4.677 Å, β = 102.8°, as DFT relaxed it. It started from the Crystallography Open Database's entry 1528085, which PET-MAD relaxed first."], "structure_relaxed_by_PET_MAD": {"cell_angstrom": [[-0.718, 5.293, 0.0], [-14.03, 0.0, 0.0], [0.0, 0.0, 27.815]], "elements": ["O", "O", "O", "O", "O", "O", "Sc", "Sc", "Sc", "Si", "Si", "Si", "O", "O", "O", "O", "O", "O", "O", "O", "O", "Si", "Si", "Si", "Sc", "Sc", "Sc", "O", "O", "O", "O", "O", "O", "O", "O", "O", "O", "O", "O", "Sc", "Sc", "Sc", "Si", "Si", "Si", "O", "O", "O", "O", "O", "O", "O", "O", "O", "Si", "Si", "Si", "Sc", "Sc", "Sc", "O", "O", "O", "O", "O", "O", "Rh", "Rh", "Rh", "Rh", "Rh", "Rh", "Rh", "Rh", "Rh", "Rh", "Rh", "Rh", "Rh", "Rh", "Rh", "Rh", "Rh", "Rh", "Rh", "Rh", "Rh", "Rh", "Rh", "Rh", "Rh", "Rh", "Rh", "Rh", "Rh", "Rh", "Rh", "Rh", "Rh", "Rh", "Rh", "Rh", "Rh", "Rh", "Rh", "Rh"], "positions_angstrom": [[-7.572, 2.841, 5.71], [-2.895, 2.841, 5.71], [-12.248, 2.841, 5.71], [-4.588, 0.569, 5.5], [-13.941, 0.569, 5.5], [-9.265, 0.569, 5.5], [-6.718, 4.608, 6.15], [-2.041, 4.608, 6.15], [-11.395, 4.608, 6.15], [-8.347, 1.584, 6.372], [-3.671, 1.584, 6.372], [-13.024, 1.584, 6.372], [-7.261, 0.571, 7.137], [-2.584, 0.571, 7.137], [-11.938, 0.571, 7.137], [-9.28, 2.179, 7.575], [-4.604, 2.179, 7.575], [-13.957, 2.179, 7.575], [-6.113, 4.307, 8.031], [-1.436, 4.307, 8.031], [-10.79, 4.307, 8.031], [-5.221, 3.122, 8.72], [-0.545, 3.122, 8.72], [-9.898, 3.122, 8.72], [-6.827, 0.227, 9.165], [-2.15, 0.227, 9.165], [-11.504, 0.227, 9.165], [-8.7, 3.803, 9.593], [-4.024, 3.803, 9.593], [-13.377, 3.803, 9.593], [-6.17, 2.132, 9.595], [-1.494, 2.132, 9.595], [-10.847, 2.132, 9.595], [-8.224, 0.976, 10.566], [-3.532, 0.986, 10.557], [-12.893, 0.972, 10.698], [-6.459, 4.682, 10.798], [-1.751, 4.633, 10.75], [-11.112, 4.635, 10.773], [-7.577, 2.896, 11.068], [-2.907, 2.915, 11.073], [-12.231, 2.893, 11.109], [-9.834, 5.301, 11.528], [-5.162, 5.339, 11.523], [-14.528, 5.247, 11.585], [-8.941, 4.178, 12.303], [-4.292, 4.188, 12.268], [-13.617, 4.094, 12.311], [-4.93, 1.156, 12.61], [-0.454, 0.829, 12.774], [-9.69, 1.048, 12.617], [-7.139, 2.495, 13.06], [-2.322, 2.719, 13.084], [-11.758, 2.476, 13.18], [-5.947, 1.633, 13.767], [-1.399, 1.596, 13.83], [-10.602, 1.521, 13.86], [-8.207, 3.855, 14.217], [-3.616, 3.903, 14.213], [-12.953, 3.737, 14.266], [-9.639, 2.483, 14.75], [-5.199, 2.733, 14.698], [-0.396, 2.419, 14.81], [-6.476, 0.31, 14.534], [-2.386, 0.541, 14.56], [-11.212, 0.187, 14.565], [-9.224, 5.226, 16.786], [-9.514, 7.891, 16.692], [-12.295, 7.379, 16.79], [-14.953, 6.827, 16.739], [-17.731, 6.279, 16.67], [-20.522, 5.686, 16.672], [-11.951, 4.718, 16.663], [-14.695, 4.191, 16.76], [-18.067, 8.93, 16.868], [-20.805, 8.371, 16.654], [-7.625, 4.116, 18.496], [-8.005, 6.801, 18.533], [-10.745, 6.308, 18.612], [-13.485, 5.788, 18.547], [-16.193, 5.255, 18.57], [-18.989, 4.689, 18.543], [-11.105, 8.963, 18.543], [-13.796, 8.467, 18.553], [-16.532, 7.871, 18.596], [-19.271, 7.292, 18.518], [-9.185, 5.232, 20.42], [-9.544, 7.879, 20.42], [-12.278, 7.35, 20.42], [-15.013, 6.82, 20.42], [-17.747, 6.291, 20.42], [-20.481, 5.762, 20.42], [-11.919, 4.703, 20.42], [-14.654, 4.174, 20.42], [-18.106, 8.938, 20.42], [-20.84, 8.408, 20.42], [-7.639, 4.174, 22.315], [-7.998, 6.82, 22.315], [-10.732, 6.291, 22.315], [-13.466, 5.762, 22.315], [-16.2, 5.232, 22.315], [-18.934, 4.703, 22.315], [-11.091, 8.938, 22.315], [-13.825, 8.408, 22.315], [-16.559, 7.879, 22.315], [-19.293, 7.35, 22.315]]}, "structure_relaxed_by_DFT": {"cell_angstrom": [[-0.718, 5.293, 0.0], [-14.03, 0.0, 0.0], [0.0, 0.0, 27.815]], "elements": ["O", "O", "O", "O", "O", "O", "Sc", "Sc", "Sc", "Si", "Si", "Si", "O", "O", "O", "O", "O", "O", "O", "O", "O", "Si", "Si", "Si", "Sc", "Sc", "Sc", "O", "O", "O", "O", "O", "O", "O", "O", "O", "O", "O", "O", "Sc", "Sc", "Sc", "Si", "Si", "Si", "O", "O", "O", "O", "O", "O", "O", "O", "O", "Si", "Si", "Si", "Sc", "Sc", "Sc", "O", "O", "O", "O", "O", "O", "Rh", "Rh", "Rh", "Rh", "Rh", "Rh", "Rh", "Rh", "Rh", "Rh", "Rh", "Rh", "Rh", "Rh", "Rh", "Rh", "Rh", "Rh", "Rh", "Rh", "Rh", "Rh", "Rh", "Rh", "Rh", "Rh", "Rh", "Rh", "Rh", "Rh", "Rh", "Rh", "Rh", "Rh", "Rh", "Rh", "Rh", "Rh", "Rh", "Rh"], "positions_angstrom": [[-7.572, 2.841, 5.71], [-2.895, 2.841, 5.71], [-12.248, 2.841, 5.71], [-4.588, 0.569, 5.5], [-13.941, 0.569, 5.5], [-9.265, 0.569, 5.5], [-6.718, 4.608, 6.15], [-2.041, 4.608, 6.15], [-11.395, 4.608, 6.15], [-8.347, 1.584, 6.372], [-3.671, 1.584, 6.372], [-13.024, 1.584, 6.372], [-7.261, 0.571, 7.137], [-2.584, 0.571, 7.137], [-11.938, 0.571, 7.137], [-9.28, 2.179, 7.575], [-4.604, 2.179, 7.575], [-13.957, 2.179, 7.575], [-6.113, 4.307, 8.031], [-1.436, 4.307, 8.031], [-10.79, 4.307, 8.031], [-5.221, 3.122, 8.72], [-0.545, 3.122, 8.72], [-9.898, 3.122, 8.72], [-6.827, 0.227, 9.165], [-2.15, 0.227, 9.165], [-11.504, 0.227, 9.165], [-8.7, 3.803, 9.593], [-4.024, 3.803, 9.593], [-13.377, 3.803, 9.593], [-6.17, 2.132, 9.595], [-1.494, 2.132, 9.595], [-10.847, 2.132, 9.595], [-8.226, 0.98, 10.532], [-3.542, 0.998, 10.498], [-12.905, 0.981, 10.659], [-6.465, 4.689, 10.777], [-1.761, 4.646, 10.745], [-11.11, 4.635, 10.744], [-7.584, 2.9, 11.082], [-2.928, 2.925, 11.086], [-12.244, 2.901, 11.105], [-9.836, 5.309, 11.504], [-5.172, 5.373, 11.489], [-14.548, 5.286, 11.58], [-8.941, 4.197, 12.284], [-4.301, 4.239, 12.247], [-13.629, 4.138, 12.295], [-4.93, 1.259, 12.512], [-0.466, 0.928, 12.734], [-9.707, 1.087, 12.553], [-7.182, 2.479, 13.056], [-2.332, 2.8, 13.068], [-11.782, 2.488, 13.127], [-5.939, 1.657, 13.713], [-1.412, 1.677, 13.806], [-10.615, 1.547, 13.797], [-8.219, 3.88, 14.225], [-3.639, 3.975, 14.208], [-12.94, 3.768, 14.234], [-9.688, 2.511, 14.705], [-5.208, 2.764, 14.641], [-0.427, 2.506, 14.805], [-6.372, 0.292, 14.461], [-2.41, 0.622, 14.515], [-11.22, 0.232, 14.527], [-9.168, 5.186, 16.725], [-9.465, 7.845, 16.615], [-12.294, 7.351, 16.709], [-14.927, 6.748, 16.667], [-17.716, 6.218, 16.603], [-20.475, 5.668, 16.603], [-11.887, 4.687, 16.582], [-14.661, 4.138, 16.651], [-18.048, 8.876, 16.784], [-20.798, 8.348, 16.589], [-7.587, 4.109, 18.459], [-7.966, 6.777, 18.465], [-10.706, 6.262, 18.513], [-13.446, 5.732, 18.476], [-16.149, 5.207, 18.487], [-18.947, 4.655, 18.479], [-11.066, 8.919, 18.465], [-13.76, 8.407, 18.493], [-16.502, 7.82, 18.515], [-19.262, 7.256, 18.455], [-9.151, 5.191, 20.344], [-9.51, 7.838, 20.344], [-12.244, 7.309, 20.344], [-14.979, 6.78, 20.344], [-17.713, 6.25, 20.344], [-20.447, 5.721, 20.344], [-11.885, 4.662, 20.344], [-14.62, 4.133, 20.344], [-18.072, 8.897, 20.344], [-20.806, 8.368, 20.344], [-7.605, 4.133, 22.238], [-7.964, 6.78, 22.238], [-10.698, 6.25, 22.238], [-13.432, 5.721, 22.238], [-16.166, 5.192, 22.238], [-18.9, 4.662, 22.238], [-11.057, 8.897, 22.238], [-13.791, 8.368, 22.238], [-16.525, 7.838, 22.238], [-19.259, 7.309, 22.238]]}, "run_times": ["search of a film's placings with PET-MAD (106 atoms): 101 s on 16 vCPUs (AMD EPYC).", "r²SCAN+rVV10 relaxation of a slab, 5 runs (40 to 106 atoms): 25 to 260 s each on 16 vCPUs (AMD EPYC).", "r²SCAN+rVV10 levels of a slab (106 atoms): 62 s on 16 vCPUs (AMD EPYC)."]}